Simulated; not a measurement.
{"material": "amorphous In₇₇Ge₁₅Al₈ oxide", "family": "amorphous oxide semiconductors", "design": {"base": "In", "second": "Al", "second_percent": 8, "third": "Ge", "third_percent": 15, "fourth": null, "fourth_percent": 0}, "nominal_atomic_percent": {"Al": 3.11, "Ge": 5.83, "In": 29.9, "O": 61.17}, "method": "One cell of this glass, which learned potentials quenched from the melt and DFT then relaxed. One cell's values scatter about the glass's. Springs kept the hot anions from pairing. So fast a quench leaves more disorder than a real glass has, and the composition may really crystallise or unmix. VASP then calculated the cells in r²SCAN+rVV10 at one k-point, without spin. A cell counts as relaxed if no force is over 0.15 eV/Å. A learned potential proposes how the ions follow a strain or a field, and directions in which it slides are pinned. That can leave one cell's modulus a fifth too high. The moduli are Voigt's averages, an upper bound. Neighbours are counted within 1.32 times the cation's usual distance to its three nearest anions, and their means are over the cations. The mean bond length averages each kind of bond's median. The formation energy is from the elements' crystals and molecules, whose runs had their own cutoff and k-meshes, with no correction. The electrons' responses are plain r²SCAN's. ε∞ is from our DFT code, by perturbation theory on a 3×3×3 mesh, with the cells as VASP had relaxed them. The ions' part of κ is VASP's, with Born charges from a finite field at one k-point. The spectrum is VASP's, of independent electrons on a 3×3×3 mesh, with the empty bands raised by HSE06's shift. Tauc's line is fitted where α is 30,000 to 200,000 per cm, and no gap is given where it ends well below the cells' lowest transitions. The index is at 633 nm, from our DFT code's ε∞, with that spectrum's dispersion.", "check_against_measurements": {"summary": "Against measurements on dense films and bulk glasses of oxides and oxynitrides, this method's mean error, and its root-mean-square error in a change, were: density 1% low and 5% (45 cases); Young's modulus 18% low and 21% (29 cases); index 1% high and 3% (34 cases); dielectric constant κ 3% low and 37% (76 cases); Tauc gap 13% low and 23% (31 cases, and 1 with no value). Over amorphous materials of all sorts, they were 1% high and 2% for 50 bond lengths, and 1% high and 13% for 53 coordination numbers. No formation energy or thermal conductivity was compared. Those cases had ε∞ from VASP's finite field at one k-point, so the index and κ with our DFT code's ε∞ haven't been compared with measurements.", "properties": {"density": {"bar": "met", "least_change_taken_as_resolved": "12%"}, "Young's modulus": {"bar": "missed, with an error in a change of 21% (23% among films), against a bar of 11% and 64% for predicting no change", "least_change_taken_as_resolved": "26%"}, "refractive index": {"bar": "missed, with an error in a change of 4.1% among films, against a bar of 3.5% and 19% for predicting no change", "least_change_taken_as_resolved": "7%"}, "dielectric constant κ": {"bar": "missed, with an error in a change of 37% (45% among films), against a bar of 15% and 90% for predicting no change", "least_change_taken_as_resolved": "57%"}, "mean bond length": {"bar": "missed, with an error in a change of 2.7% among films, against a bar of 2% and 22% for predicting no change", "least_change_taken_as_resolved": "4%"}, "mean coordination number": {"bar": "missed, with an error in a change of 13% (15% among films), against a bar of 10% and 69% for predicting no change", "least_change_taken_as_resolved": "17%"}}}, "atoms_in_the_cell": {"Al": 3, "Ge": 6, "In": 29, "O": 60}, "density_g_per_cm3": 6.341, "youngs_modulus_gpa": 116.993, "mean_coordination": 5.368, "mean_bond_length_angstrom": 2.084, "formation_energy_ev_per_atom": -1.898, "static_dielectric_constant": 14.769, "refractive_index": 2.101, "bulk_modulus_gpa": 111.105, "shear_modulus_gpa": 44.165, "electronic_dielectric_constant": 4.187, "hse06_gap_between_levels_at_gamma_ev": 2.295, "failures": [], "structure_from_the_learned_potential": {"cubic_cell_side_angstrom": 10.826, "positions_angstrom": {"Al": [[2.554, 7.795, 5.572], [3.417, 7.347, 8.746], [3.64, 0.003, 5.71]], "Ge": [[10.46, 2.432, 5.35], [6.445, 10.371, 4.986], [9.471, 8.83, 9.595], [3.702, 3.402, 5.176], [5.278, 6.313, 4.977], [10.708, 4.571, 8.989]], "In": [[8.386, 6.21, 7.416], [9.448, 9.197, 5.705], [6.284, 8.844, 7.86], [0.458, 7.087, 3.242], [4.288, 9.665, 10.45], [2.248, 2.429, 8.068], [8.488, 5.584, 4.36], [2.073, 3.428, 2.495], [7.277, 0.325, 0.042], [1.507, 10.203, 8.162], [1.165, 1.235, 0.484], [1.27, 10.457, 3.438], [6.007, 4.55, 2.189], [9.544, 1.16, 8.226], [5.26, 4.741, 7.626], [5.653, 6.096, 10.416], [2.244, 5.261, 10.734], [1.445, 5.191, 6.474], [4.665, 0.99, 2.936], [9.083, 10.184, 2.391], [3.399, 7.16, 2.214], [7.728, 3.565, 9.891], [5.583, 1.188, 8.091], [9.217, 2.908, 2.389], [9.137, 6.117, 0.772], [6.568, 8.205, 2.255], [4.406, 2.511, 0.267], [7.267, 2.88, 5.401], [1.13, 8.776, 0.331]], "O": [[0.154, 10.446, 1.466], [10.367, 9.158, 3.823], [8.246, 7.997, 8.615], [8.322, 1.187, 1.693], [8.922, 7.209, 5.683], [0.342, 8.733, 9.122], [7.434, 1.677, 9.155], [0.744, 3.111, 6.538], [10.442, 10.396, 7.056], [2.626, 0.705, 6.993], [10.783, 1.106, 4.28], [9.002, 1.991, 6.304], [2.278, 4.067, 4.43], [5.062, 4.531, 4.814], [6.442, 6.534, 3.692], [5.657, 6.743, 6.632], [5.941, 3.868, 0.102], [0.298, 2.705, 1.682], [5.955, 10.334, 9.327], [0.753, 1.256, 9.14], [10.394, 5.625, 7.619], [5.201, 10.516, 6.607], [4.464, 3.043, 2.433], [0.005, 5.465, 10.477], [4.797, 10.137, 4.223], [1.137, 6.824, 5.134], [1.786, 8.471, 2.383], [9.594, 3.25, 8.965], [9.045, 10.515, 9.711], [7.034, 5.285, 8.828], [6.68, 1.183, 4.375], [3.825, 7.153, 4.422], [1.749, 5.68, 2.064], [2.55, 7.305, 10.41], [9.856, 8.026, 0.326], [7.627, 4.816, 6.067], [7.501, 9.771, 6.359], [2.366, 10.428, 10.655], [7.492, 3.831, 3.422], [7.711, 9.371, 1.023], [4.038, 2.061, 9.119], [3.931, 1.698, 4.937], [5.188, 7.791, 9.288], [3.27, 9.122, 8.482], [7.463, 9.429, 3.786], [2.471, 3.214, 0.383], [4.707, 8.585, 1.424], [5.865, 2.872, 6.947], [4.018, 5.539, 9.137], [4.405, 5.638, 1.292], [3.355, 3.97, 6.819], [8.57, 4.144, 0.838], [2.522, 1.056, 2.501], [7.062, 6.461, 1.075], [9.943, 3.765, 4.289], [2.41, 9.532, 5.252], [1.602, 4.335, 8.755], [5.237, 0.66, 0.877], [9.468, 6.392, 2.777], [2.724, 6.916, 7.112]]}}, "structure_relaxed_by_dft": {"cubic_cell_side_angstrom": 10.797, "positions_angstrom": {"Al": [[2.577, 7.783, 5.622], [3.411, 7.289, 8.729], [3.661, 10.781, 5.702]], "Ge": [[10.429, 2.427, 5.309], [6.454, 10.316, 4.965], [9.423, 8.793, 9.574], [3.737, 3.381, 5.168], [5.346, 6.322, 5.069], [10.639, 4.571, 8.923]], "In": [[8.224, 6.169, 7.376], [9.47, 9.162, 5.703], [6.262, 8.784, 7.804], [0.447, 7.119, 3.241], [4.272, 9.556, 10.426], [2.223, 2.445, 8.07], [8.509, 5.571, 4.348], [2.057, 3.451, 2.5], [7.219, 0.331, 10.78], [1.536, 10.164, 8.128], [1.18, 1.247, 0.475], [1.26, 10.438, 3.408], [5.939, 4.564, 2.32], [9.519, 1.159, 8.165], [5.068, 4.31, 7.97], [5.647, 6.089, 10.444], [2.186, 5.276, 10.713], [1.412, 5.16, 6.395], [4.635, 0.949, 2.91], [9.055, 10.157, 2.334], [3.402, 7.143, 2.304], [7.722, 3.514, 9.933], [5.463, 1.122, 8.014], [9.209, 2.895, 2.377], [9.119, 6.132, 0.76], [6.56, 8.175, 2.263], [4.414, 2.552, 0.313], [7.229, 2.859, 5.351], [1.133, 8.773, 0.321]], "O": [[0.155, 10.433, 1.421], [10.344, 9.15, 3.796], [8.185, 7.909, 8.649], [8.316, 1.194, 1.605], [8.921, 7.186, 5.687], [0.317, 8.706, 9.074], [7.333, 1.694, 9.067], [0.756, 3.039, 6.518], [10.514, 10.434, 6.975], [2.914, 0.714, 7.182], [10.71, 1.121, 4.193], [8.964, 2.003, 6.261], [2.289, 4.065, 4.438], [5.046, 4.556, 4.746], [6.446, 6.503, 3.698], [5.823, 6.928, 6.636], [5.973, 3.882, 0.223], [0.309, 2.717, 1.667], [5.879, 10.296, 9.262], [0.763, 1.248, 9.099], [10.28, 5.542, 7.507], [5.231, 10.393, 6.533], [4.419, 3.025, 2.484], [10.776, 5.543, 10.372], [4.785, 10.076, 4.179], [1.153, 6.849, 5.122], [1.81, 8.484, 2.39], [9.571, 3.204, 8.969], [8.965, 10.48, 9.603], [6.92, 5.161, 8.808], [6.637, 1.16, 4.317], [3.869, 7.158, 4.498], [1.719, 5.682, 2.059], [2.535, 7.326, 10.393], [9.827, 8.064, 0.373], [7.544, 4.8, 5.995], [7.567, 9.815, 6.358], [2.383, 10.419, 10.553], [7.512, 3.797, 3.398], [7.641, 9.366, 0.988], [4.218, 2.492, 9.017], [3.814, 1.651, 4.891], [5.162, 7.756, 9.303], [3.261, 9.043, 8.395], [7.476, 9.382, 3.768], [2.468, 3.211, 0.365], [4.69, 8.558, 1.455], [5.707, 2.746, 6.747], [3.945, 5.515, 9.237], [4.397, 5.637, 1.363], [3.306, 3.963, 6.79], [8.659, 4.145, 0.818], [2.507, 1.032, 2.446], [7.07, 6.464, 1.088], [9.988, 3.81, 4.273], [2.389, 9.535, 5.328], [1.569, 4.338, 8.726], [5.191, 0.667, 0.831], [9.442, 6.411, 2.761], [2.735, 6.82, 7.11]]}}, "run_times": ["r²SCAN response to a field in our DFT code, 4 runs (98 to 103 atoms): 25 to 33 s each on one H100."]}